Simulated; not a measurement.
{"formula": "Sr2ZnN2", "space_group": "I4/mmm", "property": "point defect", "of": {"defect": "interstitial H"}, "method": {"name": "DD-RSH-CAM supercell at one k-point, with the atoms held where r²SCAN left them after a search in PBEsol, and corrected for its size", "program": "VASP 6.6.1, with our DFT code for the band gap and the permittivities, and pydefect 0.10.1 for the correction", "known_error": "Hydrogen's levels were 0.13 eV from measured ones on average in eight semiconductors."}, "notes": ["Charges from +1 to −1 were calculated, in a supercell of 60 atoms whose images lie 10.9 Å apart. There, at one mean-value k-point, away from Γ, VASP relaxed nine defect structures with PBEsol, and then, with r²SCAN, the best at each charge that the defect held. A relaxation stops, often at its first step in the second functional, once it is predicted to gain under 4 meV more in the first or 8 meV in the second, and that gain is counted. One that runs out of steps may have up to 50 meV left. The size correction (after Kumagai and Oba) uses a static permittivity of 15.4.", "Only its likeliest places were calculated, so a lower one may have been missed. Only the nearest neighbours are listed, so longer bonds may be left out.", "The remaining notes are on the crystal's structure and ground state.", "The gap in r²SCAN is typically 20 to 30% too narrow, by our tests."], "caution": "Some of these results are doubtful; see the notes after them.", "values": {"host_band_gap_eV": 1.99, "stable_charges": null, "transition_levels": [{"charges": "+1/-1", "above_valence_band_eV": null, "below_conduction_band_eV": null}]}, "structure": {"cell": {"a": 3.853, "c": 12.773}, "sites": [["Sr", "4e", 0, 0, 0.3415], ["Zn", "2a", 0, 0, 0], ["N", "4e", 0, 0, 0.1425]], "relaxed_in": "r²SCAN", "starting_structure": "a measured one from the Crystallography Open Database"}, "ground_state": {"method": "r²SCAN", "program": "our DFT code", "energy_above_hull_meV_per_atom": 0, "magnetic_order": "none"}, "notes_on_the_results": {"notes": ["VASP then ran DD-RSH-CAM on two of the defect's structures and on the perfect cell, with the atoms held. Those are the states that were stable in r²SCAN or might become so, and the hybrid hasn't tested any other charge. The valence-band top is the perfect cell's highest level, moved by r²SCAN's step from its k-point to the true top, and the gap of 2.0 eV is DD-RSH-CAM's by our DFT code. DD-RSH-CAM's share of exact exchange falls from 100% at short range to 18% at long range, which is the inverse of the crystal's electronic permittivity, and is half way between at 0.4 Å.", "As the Fermi level rises through the gap, the defect's charge seems to go from +1 to −1. (+1/−1) isn't settled: at a charge of 0, the search for a trapped electron found only one that has at most a quarter of its orbital on any one atom, and whose depth this method can't give. Whatever that state's energy, the charges +1 and −1 cross 1.83 eV above the valence-band top and 0.16 eV below the conduction-band bottom, so the donor level is at least that deep. The charge of −1 may not be stable at all, since the state at a charge of 0 may lie lower.", "Counting from the valence-band top, the study from r²SCAN's energies, in HSE06's gap of 1.7 eV, has (+1/−1) unsettled at 1.40 eV.", "At a charge of +1, it has 1 N at 1.03 Å. At a charge of −1, it has 2 Zn at 1.92 Å and 2 Sr at 2.38 Å."]}, "run_times": {"this_property": ["Our DFT code, r²SCAN DFPT permittivity and Born charges with their ground state (5 atoms, 243 k-points, further k-points of its own for the field's response): 24 s on 4 vCPUs (AMD EPYC).", "Our DFT code, RPA@r²SCAN dielectric matrix at one q-point with its ground state (5 atoms, 9 k-points, 851 empty bands, 150 eV screening cutoff): 10 s on 4 vCPUs (AMD EPYC).", "Our DFT code, DD-RSH-CAM single point (5 atoms, 147 k-points): 19 s on 16 vCPUs (AMD EPYC).", "Our DFT code, DD-RSH-CAM's screened stand-in single point with band energies (5 atoms, 147 k-points, bands at 3 k-points): 32 s on 16 vCPUs (AMD EPYC).", "Our DFT code, r²SCAN single point (5 atoms, 100 k-points): 5 s on 4 vCPUs (AMD EPYC).", "Our DFT code, HSE06 single point with band energies (5 atoms, 147 k-points, bands at 3 k-points): 39 s on 16 vCPUs (AMD EPYC).", "Our DFT code, r²SCAN single point with band energies (5 atoms, 243 k-points, bands at 4 k-points): 7 s on 4 vCPUs (AMD EPYC).", "Our DFT code, r²SCAN DFPT Γ-point phonons, permittivity and Born charges with their ground state (5 atoms, 243 k-points, further k-points of its own for the field's response): 18 s on 16 vCPUs (AMD EPYC).", "pydefect, finite-size charge corrections, 17 runs: 2 to 4 s each on 4 vCPUs, summing to 43 s.", "Its runs, timed or not, include those on the perfect crystal, and the semilocal search for the defect's structures."]}}